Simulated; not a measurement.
{"title": "A matched pair for the selective deposition of Co: Co(CO)₃(NO), with SiMe₃(NMe₂) as the inhibitor, on Ru(0001) and on SiO₂", "precursor": "Co(CO)₃(NO) [tricarbonyl(nitrosyl)cobalt]", "inhibitor": "SiMe₃(NMe₂) [(dimethylamino)trimethylsilane]", "co-reactant": "H₂ [hydrogen]", "series": ["Selective deposition: Co(CO)₃(NO) [tricarbonyl(nitrosyl)cobalt], after SiMe₃(NMe₂) [(dimethylamino)trimethylsilane], on two surfaces. The first is each member in turn, and the second is amorphous SiO₂ with 4.1 OH per nm²", "Selective deposition: each precursor, after SiMe₃(NMe₂) [(dimethylamino)trimethylsilane], on two surfaces. The first is bare Ru(0001), and the second is amorphous SiO₂ with 4.1 OH per nm²"], "method": "Plane-wave PAW DFT, on periodic slabs. Learned potentials quenched any glass and proposed the poses and paths, and r²SCAN+rVV10 refined the lowest, so it gives the structures, bond lengths and charges. The other functionals' energies are single points on those structures, with hybrids only where the slab has a gap. A lower pose or path may exist, and only a few sorts of first reaction were searched. On a layer those were up to three sorts at what is left of the surface, and one attack on the inhibitor.", "known_errors": "Such calculations failed our test of whether they predict a measured selectivity. A kinetic rule, which we fixed beforehand, turned their energies into a call of growth on one surface, on the other, or with no selectivity. It was right for 22 of 50 published cases (44%), where always saying “no selectivity” is right for 25. Of the 25 selective cases it got 6 and had 3 backwards, and it called 9 of the other 25 selective. Where all the functionals agreed it was right for 19 of 38. On 24 further cases it got 11, as does that same guess. This tests the slabs, the energies and that rule together, and says nothing of any one energy's accuracy. The simpler comparisons of rates that are given here weren't tested themselves, and neither they nor the methods' agreement should be read as a forecast of whether or where a film grows. Each surface is one small, ideal patch, which is taken to stay as it is. A rate is that of the most reactive site that was found, however scarce, so a face with few such sites can seem as reactive as one with many. Steps, grain boundaries, dirt, later reactions, the precursor's decomposition in the gas and the growth of nuclei are left out, so a ratio of first steps' rates isn't a film's selectivity. This method's transition states missed our check against measurements: r²SCAN+rVV10 put 18 of 19, mostly of small molecules on silicon and metals, lower against the gas than experiments do, and was off by 0.38 eV on average (76% of their mean size, or 3.7 decades in a rate at 250 °C), and rev-vdW-DF2 by 0.30 eV (59%). A second check judged r²SCAN+rVV10's mean errors by pass marks that we fixed beforehand. Its measurements are mostly of small molecules, and its desorptions mostly of weakly bound ones, near 200 K. The 55 free-energy barriers to desorption from metals were 22% off, mostly too high, which passes, but is no better than guessing one value for all (rev-vdW-DF2 was 30% off, mostly too low, and misses). Without Au and Ag r²SCAN+rVV10's error is 32%, which would miss. The 31 on bare oxides and graphite were 18% off, which passes (rev-vdW-DF2 was 29% off, and misses). The 20 prefactors of desorption were 1.5 decades off, mostly too high, which only just passes, but is no better than guessing one value for all. The 16 free-energy barriers to a first reaction on metals were 26% off, mostly too low, which misses (rev-vdW-DF2 was 26% off, mostly too low, and misses). The 14 free-energy barriers to a layer's decomposition on metals were 51% off, mostly too high, which misses, and is no better than guessing one value for all (rev-vdW-DF2 was 50% off, and misses). The worst was four times too high, in a perfect layer that left its fragments no free site, and 3 more layers gave no value. The 10 chances that a precursor reacts at a collision were 4.2 decades off, too high in 8, which misses, and is no better than guessing one value for all (rev-vdW-DF2 was 4.0 decades off, too high in 8, and misses). About half of those references are our estimates from the dose that saturates a face, whereas the calculation is for its best site. The 12 chances that H₂ or CH₄ reacts at a collision with a metal were 1.6 decades off, too high in 12, which passes (rev-vdW-DF2 was 1.0 decades off, too high in 10, and passes). The 43 full layers' densities were 27% off, which misses. On metals the outcome was right for 42 of 43 molecules that react on heating, and 18 of 27 that leave whole, which misses. Another 5 of its slowest cases hadn't ended. No rate was checked for a precursor of Mo, Ru or Hf, on a native oxide, or for any precursor on a layer. The SiO₂ slab isn't in its lowest form. The values here count from the slab as it was prepared, unless they say otherwise.", "definitions": "Energies are electronic ones, in eV, with no zero-point term. A binding energy, a top and a reaction energy count from the surface and the molecule apart, and are negative where they lie lower. A reaction's top is its highest saddle, or what stands in for one, and its products may lie higher still. Its barrier is that top above the whole molecule's bound state, as it's given. No barrier was searched between that state and the gas or a path's start, so the desorption barrier is taken as the binding's size. A reaction's values are those of the site where its path was followed, and its product may lie lower at another. A table of the fastest reaction's rates takes each method's own fastest at each temperature. But on a layer each reaction's way in from the gas was followed too, and gives the top where it's the harder step. A layer's loss counts from the intact layer, with any co-reactant apart. It's that of one of the better-held molecules, so a weaker one may go sooner, and the last ones later. A method that has no value for it is given r²SCAN+rVV10's in the fates. Those and the uptakes are a freshly dosed layer's, before any co-reactant. A star marks what is bound to the surface, and ·H a molecule or ligand that has taken up a hydrogen.", "rates": {"about": "Rates are by transition-state theory, from each named method's energies on r²SCAN+rVV10's structures, with a value for each temperature. The spread is the range of the methods' logarithms. rev-vdW-DF2 and optB88-vdW are close kin, so their agreement shows little. Gases are ideal, with their translation, rigid rotation, symmetry number and spin. Calculated vibrations are r²SCAN+rVV10's harmonic ones, of the whole molecule and of the surface's light atoms that it engages. A small imaginary one counts as real, and any under 50 cm⁻¹ is raised to that. Vibrations from the clean face are r²SCAN+rVV10's harmonic ones for the same sort of state without the inhibitor, so they leave out any entropy that crowding takes. Estimated vibrations come from a rule of ours, which turns a gas's rigid motions into soft vibrations and is fitted to calculated ones, so their prefactors are only typical ones. On 919 calculated states, most of them outside that fit, it misses the free energy's thermal part by 12% on average (about 13-fold in a rate at 280 °C), and by far more with bulky ligands, so it's shifted to match a like calculated state where there is one. Every site is taken to cover 0.2 nm², to match the calculated one, to ignore its neighbours and to trap each molecule that strikes it while it's empty. Desorption follows from that by detailed balance. “At once” marks a constant over kT/h, about 10¹³ s⁻¹, where this theory fails and no spread is given. A reaction's rate is how fast an unreacted site is converted for good, if that were its only reaction. A product can fall back until its by-product leaves, or until a further step uses it up, which is assumed to take a second. Only the time that a site spends unreacted is counted, unless a reaction's note says otherwise, so a rate can exceed that step's. A reaction with no barrier, whose product lies below the bound molecule, is taken straight from the gas, with no wait as that molecule, so its rate is an upper limit. A layer's group that leaves as a molecule counts as lost only once it's in the gas. An H atom that splits off an arriving molecule on a metal is assumed not to return. The rate includes the wait for a molecule, so it can't exceed the collisions, and methods that all reach that limit may still differ on the barrier. Tunnelling, other conformers and a weakly bound molecule's free gliding are left out, so the spread isn't the whole error. These are single steps on an ideal face, and not rates of growth.", "celsius": [150, 250, 350], "pressures_Pa": {"precursor": 10, "inhibitor": 100, "co-reactant": 100}}, "surfaces": {"Ru(0001)": {"is": "bare Ru(0001)", "work_function_eV": {"r²SCAN+rVV10": 5.15}}, "SiO₂": {"is": "amorphous SiO₂ with 4.1 OH per nm²", "note": "This is one patch of 1.5 nm² of one glass, whose sites differ from each other and from other patches'. It has strained small rings, and hollows about 5 Å deep.", "slab's_band_edges_from_the_vacuum_eV": {"r²SCAN+rVV10": {"highest_filled": -8.15, "lowest_empty": -1.93}, "HSE06-D3(BJ)": {"highest_filled": -9.09, "lowest_empty": -1.75}}}}, "precursor_on_the_clean_surfaces": {"Ru(0001)": {"cell": "1.01 nm², 64 atoms before the gas, 3×3 k-points and 540 eV", "whole_molecule": {"held_by": "5 bonds between its C and the face's Ru, 2 bonds between its N and the face's Ru, 3 bonds between its Co and the face's Ru and 3 bonds between its O and the face's Ru", "shortest_distances_Å": {"its C to the face's Ru": 2.04, "its N to the face's Ru": 2.03, "its Co to the face's Ru": 2.47}, "its_most_stretched_bond": "Co–N, by 20%", "bader_charge_of_the_bound_molecule_e": -1.6, "binding_energy_eV": {"r²SCAN+rVV10": -4.16, "rev-vdW-DF2": -3.54, "optB88-vdW": -3.35, "spread": "0.81 eV (19%)"}, "vibrations": "calculated", "desorption": {"log10_prefactor_per_second_at_250_C": 20.1, "log10_rate_constant_per_second": {"r²SCAN+rVV10": [-29.6, -20.0, -13.6], "rev-vdW-DF2": [-22.2, -14.1, -8.6], "optB88-vdW": [-19.9, -12.2, -7.1], "spread": [9.7, 7.8, 6.5]}}}, "fastest_reaction_by_r²SCAN+rVV10_at_250_C": {"equation": "Co(CO)₃(NO) → Co(CO)₂(NO)* + CO*", "doubts": ["Some of these results are doubtful; see the notes after them."], "sort": "scission of its Co–CO bond", "lengths_at_its_top_Å": {"Co–C, parting": 1.96}, "bader_charge_of_the_gas's_atoms_at_its_end_e": -1.29, "reaction_energy_eV": {"r²SCAN+rVV10": -4.21, "rev-vdW-DF2": -3.64, "optB88-vdW": -3.55, "spread": "0.66 eV (16%)"}, "vibrations": "calculated", "log10_prefactor_per_second_at_250_C": 13.5, "notes_on_the_results": {"doubts": ["By r²SCAN+rVV10 at 250 °C its product mostly falls back, so its rate rests on the assumed further step, and would be higher if that is quicker, as when its parts move apart on the metal or one of them desorbs.", "Its saddle is very loose, or another motion's.", "Its reaction energy is that of a lower form of the product, to which no way was calculated."]}}, "other_reactions": [{"equation": "Co(CO)₃(NO) → Co(CO)₃* + NO*", "doubts": ["Some of these results are doubtful; see the notes after them."], "notes_on_the_results": {"doubts": ["At 250 °C its product mostly falls back.", "Its saddle is very loose, or another motion's."]}}]}, "SiO₂": {"cell": "1.45 nm², 101 atoms before the gas, 1×1 k-points and 540 eV", "whole_molecule": {"held_by": "1 hydrogen bond between its O and the face's H", "shortest_distances_Å": {"its O to the face's H": 1.9}, "bader_charge_of_the_bound_molecule_e": 0.01, "binding_energy_eV": {"r²SCAN+rVV10": -0.7, "rev-vdW-DF2": -0.58, "optB88-vdW": -0.87, "HSE06-D3(BJ)": -0.76, "ωB97M-V": -0.69, "spread": "0.29 eV (41%)"}, "vibrations": "calculated", "desorption": {"log10_rate_constant_per_second": {"r²SCAN+rVV10": [10.5, 11.9, 12.8], "rev-vdW-DF2": [12.0, "at once", "at once"], "optB88-vdW": [8.6, 10.3, 11.5], "HSE06-D3(BJ)": [9.9, 11.4, 12.4], "ωB97M-V": [10.6, 12.0, 12.9], "spread": [3.4, null, null]}}}, "fastest_reaction_by_r²SCAN+rVV10_at_250_C": {"equation": "Co(CO)₃(NO) → Co(CO)₂(NO)* + CO", "sort": "loss of its CO to the gas", "lengths_at_its_top_Å": {"Co–C, parting": 2.87, "Co–O, forming": 2.42}, "reaction_energy_with_the_by_product_in_the_gas_eV": {"r²SCAN+rVV10": 0.9, "rev-vdW-DF2": 0.9, "optB88-vdW": 0.66, "HSE06-D3(BJ)": 0.65, "ωB97M-V": 0.47, "spread": "0.43 eV (48%)"}, "desorption_barrier_of_the_by_product_eV": {"r²SCAN+rVV10": 0.12, "rev-vdW-DF2": 0.09, "optB88-vdW": 0.14, "HSE06-D3(BJ)": 0.12, "ωB97M-V": 0.12, "spread": "0.05 eV (42%)"}, "vibrations": "calculated", "log10_prefactor_per_second_at_250_C": 14.4}}}, "inhibitor_on_the_clean_surfaces": {"Ru(0001)": {"cell": "1.01 nm², 64 atoms before the gas, 3×3 k-points and 510 eV", "whole_molecule": {"held_by": "1 bond between its N and the face's Ru", "shortest_distances_Å": {"its N to the face's Ru": 2.35}, "its_most_stretched_bond": "Si–N, by 5%", "bader_charge_of_the_bound_molecule_e": 0.03, "binding_energy_eV": {"r²SCAN+rVV10": -1.45, "rev-vdW-DF2": -1.1, "optB88-vdW": -1.15, "spread": "0.35 eV (24%)"}, "vibrations": "calculated", "desorption": {"log10_prefactor_per_second_at_250_C": 18.7, "log10_rate_constant_per_second": {"r²SCAN+rVV10": [1.7, 5.0, 7.2], "rev-vdW-DF2": [5.9, 8.4, 10.0], "optB88-vdW": [5.3, 7.9, 9.6], "spread": [3.4, 2.8]}}}, "fastest_reaction_by_r²SCAN+rVV10_at_250_C": {"equation": "SiMe₃(NMe₂) → C₅H₁₄NSi* + H*, by C–H scission", "doubts": ["Some of these results are doubtful; see the notes after them."], "sort": "scission of one of its C–H bonds", "lengths_at_its_top_Å": {"C–H, parting": 1.45}, "bader_charge_of_the_gas's_atoms_at_its_end_e": -0.6, "reaction_energy_eV": {"r²SCAN+rVV10": -2.25, "rev-vdW-DF2": -1.81, "optB88-vdW": -1.68, "spread": "0.57 eV (25%)"}, "vibrations": "calculated", "log10_prefactor_per_second_at_250_C": 12.0, "notes_on_the_results": {"doubts": ["Its reaction energy is that of a lower form of the product, to which no way was calculated."]}}, "other_reactions": [{"equation": "SiMe₃(NMe₂) → SiMe₃* + NMe₂*", "doubts": ["Some of these results are doubtful; see the notes after them."], "r²SCAN+rVV10": {"reaction_energy_eV": -2.14}, "notes_on_the_results": {"doubts": ["No path was found.", "On its path the molecule comes near its periodic image, so the values include that contact.", "Its reaction energy is that of a lower form of the product, to which no way was calculated."]}}]}, "SiO₂": {"cell": "1.45 nm², 101 atoms before the gas, 1×1 k-points and 540 eV", "whole_molecule": {"held_by": "1 hydrogen bond between its N and the face's H", "shortest_distances_Å": {"its N to the face's H": 1.61}, "its_most_stretched_bond": "Si–N, by 3%", "bader_charge_of_the_bound_molecule_e": 0.12, "binding_energy_eV": {"r²SCAN+rVV10": -1.08, "rev-vdW-DF2": -1.06, "optB88-vdW": -1.3, "HSE06-D3(BJ)": -1.18, "ωB97M-V": -1.06, "spread": "0.24 eV (22%)"}, "vibrations": "calculated", "desorption": {"log10_prefactor_per_second_at_250_C": 18.4, "log10_rate_constant_per_second": {"r²SCAN+rVV10": [6.5, 8.8, 10.3], "rev-vdW-DF2": [6.8, 9.0, 10.5], "optB88-vdW": [4.0, 6.7, 8.6], "HSE06-D3(BJ)": [5.4, 7.9, 9.6], "ωB97M-V": [6.9, 9.1, 10.6], "spread": [2.9, 2.4, 2.0]}}}, "fastest_reaction_by_r²SCAN+rVV10_at_250_C": {"equation": "O–H* + SiMe₃(NMe₂) → O–SiMe₃* + HNMe₂", "doubts": ["Some of these results are doubtful; see the notes after them."], "sort": "exchange of its NMe₂ with the face's O–H", "lengths_at_its_top_Å": {"O–H, parting": 2.16, "H–N, forming": 1.02, "Si–O, forming": 1.93}, "reaction_energy_with_the_by_product_in_the_gas_eV": {"r²SCAN+rVV10": -0.99, "rev-vdW-DF2": -0.92, "optB88-vdW": -1.02, "HSE06-D3(BJ)": -1.01, "ωB97M-V": -1.0, "spread": "0.10 eV (10%)"}, "desorption_barrier_of_the_by_product_eV": {"r²SCAN+rVV10": 0.51, "rev-vdW-DF2": 0.47, "optB88-vdW": 0.66, "HSE06-D3(BJ)": 0.54, "ωB97M-V": 0.54, "spread": "0.19 eV (37%)"}, "vibrations": "calculated", "log10_prefactor_per_second_at_250_C": 12.1, "notes_on_the_results": {"doubts": ["An approximate top stands in for its transition state, so its rate is rough.", "Its top is a saddle that a separate search of ours found, and wasn't converged again here."]}}}}, "inhibitor_layers": {"Ru(0001)": {"form": "a layer of SiC₅H₁₄N from SiMe₃(NMe₂), held by C–Ru and N–Ru bonds (SiMe₃(NMe₂) → SiC₅H₁₄N* + ½ H₂)", "molecules_in_the_cell": 3, "molecules_per_nm2": 1.9, "height_Å": 5.4, "bonds_to_the_face": {"C–Ru": {"for_each_molecule": 3.0, "mean_Å": 2.33}, "N–Ru": {"for_each_molecule": 1.0, "mean_Å": 2.34}}, "share_of_the_face_hidden_from_above": 0.8, "widest_opening_from_above_Å": 1.8, "widest_opening_with_one_missing_Å": 7.6, "energy_of_adding_the_first_eV": {"r²SCAN+rVV10": -1.65, "rev-vdW-DF2": -1.35, "optB88-vdW": -1.29, "spread": "0.36 eV (22%)"}, "loss_by_heat": {"equation": "C₅H₁₄NSi* → CH₂* + C₄H₁₂NSi*", "doubts": ["Only the scission of one of each molecule's Si–C bonds was searched. Its other bonds may part far sooner.", "Some of these results are doubtful; see the notes after them."], "reaction_energy_eV": {"r²SCAN+rVV10": -0.73, "rev-vdW-DF2": -0.68, "optB88-vdW": -0.59, "spread": "0.14 eV (19%)"}, "vibrations": "calculated and estimated", "log10_rate_of_crossing_its_top_per_molecule_per_second": {"r²SCAN+rVV10": [10.1, 10.6, 11.0], "rev-vdW-DF2": [10.3, 10.8, 11.1], "optB88-vdW": [9.4, 10.1, 10.5], "spread": [0.9, 0.7, 0.6]}, "notes_on_the_results": {"doubts": ["By r²SCAN+rVV10 at 250 °C its product mostly falls back, so its rate of crossing is an upper limit on its decomposing by this path.", "Another proposed path, which might be lower, came to nothing in DFT.", "In C₅H₁₄NSi* → CH₂* + C₄H₁₂NSi* nothing was followed to the gas. Its products were reached by no joined path, and may still lie far above their lowest places. So the molecule may decompose nearly as fast as it crosses that top.", "Its reaction energy is that of a lower form of the product, to which no way was calculated."]}}, "loss_by_H₂": {"equation": "C₅H₁₄NSi* + H₂ → SiMe₃(NMe₂) + H*", "doubts": ["Some of these results are doubtful; see the notes after them."], "reaction_energy_with_the_by_product_in_the_gas_eV": {"r²SCAN+rVV10": 0.61, "rev-vdW-DF2": 0.45, "optB88-vdW": 0.54, "spread": "0.16 eV (26%)"}, "vibrations": "calculated", "log10_rate_per_molecule_per_second": {"r²SCAN+rVV10": [-1.6, 2.5, 4.5], "rev-vdW-DF2": [1.6, 3.6, 3.9], "optB88-vdW": [2.0, 3.4, 3.5], "spread": [3.6, 1.1, 1.0]}, "notes_on_the_results": {"doubts": ["Its path passes through a minimum at -1.14 eV in r²SCAN+rVV10, and its rate includes the wait there, with another state's vibrations standing in for that minimum's.", "This is of H₂'s binding. The face has rearranged under the bound molecule, in that 2 of its Ru–C and 1 of its Ru–H bonds parted. The binding includes that, and no barrier to it was searched for.", "This is of H₂'s binding. The bound molecule has a bond far longer than in the gas (H–H, by 31%), so it's only loosely called whole.", "The layer is crowded, in that its weakest molecule gains 0.4 eV less than a lone one in r²SCAN+rVV10. Any one molecule's loss can relieve that, so a fast loss may only thin the layer."]}}}, "SiO₂": {"form": "a layer of SiC₃H₉ from SiMe₃(NMe₂), held by Si–O bonds, in place of some of the face's H (SiMe₃(NMe₂) + H* → SiC₃H₉* + C₂H₇N)", "molecules_in_the_cell": 4, "molecules_per_nm2": 2.8, "height_Å": 3.1, "bonds_to_the_face": {"Si–O": {"for_each_molecule": 1.0, "mean_Å": 1.67}}, "share_of_the_face_hidden_from_above": 0.79, "widest_opening_from_above_Å": 3.2, "widest_opening_with_one_missing_Å": 5.1, "face's_protons_left_in_the_cell": {"O–H": 2}, "energy_of_adding_the_first_eV": {"r²SCAN+rVV10": -1.06, "rev-vdW-DF2": -0.97, "optB88-vdW": -1.11, "HSE06-D3(BJ)": -1.12, "ωB97M-V": -1.06, "spread": "0.15 eV (14%)"}, "loss_by_heat": {"equation": "C₃H₉OSi* + H* → C₃H₁₀OSi", "doubts": ["Some of these results are doubtful; see the notes after them."], "reaction_energy_with_the_by_product_in_the_gas_eV": {"r²SCAN+rVV10": 2.16, "rev-vdW-DF2": 1.95, "optB88-vdW": 2.21, "HSE06-D3(BJ)": 2.31, "ωB97M-V": 2.17, "spread": "0.36 eV (17%)"}, "vibrations": "calculated and estimated", "log10_rate_per_molecule_per_second": {"r²SCAN+rVV10": [-5.6, -1.4, 1.1], "rev-vdW-DF2": [-3.7, -0.4, 1.9], "optB88-vdW": [-6.0, -1.5, 1.2], "HSE06-D3(BJ)": [-7.2, -2.5, 0.2], "ωB97M-V": [-5.7, -1.7, 0.8], "spread": [3.5, 2.1, 1.7]}, "notes_on_the_results": {"doubts": ["Its top has no imaginary vibration among the atoms that were moved, so it's very flat, or needs more of the face to move.", "A path with a saddle 0.28 eV lower was passed over, for its poorer product or its other stages.", "The step C₃H₉OSi* + H* → C₃H₁₀OSi uses up a cell's 2 remaining acidic H, so by itself it can take at most 2 of its 4 molecules, and only thins the layer.", "The layer is crowded, in that its weakest molecule gains 0.4 eV less than a lone one in r²SCAN+rVV10. Any one molecule's loss can relieve that, so a fast loss may only thin the layer."]}}, "loss_by_H₂": {"equation": "C₃H₉Si* + H₂ → C₃H₁₀Si + H*", "doubts": ["Some of these results are doubtful; see the notes after them."], "reaction_energy_with_the_by_product_in_the_gas_eV": {"rev-vdW-DF2": 1.13, "optB88-vdW": 1.4, "HSE06-D3(BJ)": 1.21, "ωB97M-V": 1.29}, "vibrations": "calculated", "log10_rate_per_molecule_per_second": {"rev-vdW-DF2": [-24.9, -19.4, -15.7], "optB88-vdW": [-25.6, -20.0, -16.1], "HSE06-D3(BJ)": [-25.7, -16.2], "ωB97M-V": [-27.4, -21.4, -17.4]}, "notes_on_the_results": {"doubts": ["The layer is crowded, in that its weakest molecule gains 0.4 eV less than a lone one in r²SCAN+rVV10. Any one molecule's loss can relieve that, so a fast loss may only thin the layer."]}}}}, "precursor_on_a_full_layer": {"Ru(0001)": {"note": "These take the layer as given, though r²SCAN+rVV10 doesn't show it to stay at 150 or 250 or 350 °C.", "cell": "1.57 nm², with 163 atoms in the slab and its layer, 2×2 k-points and a cutoff of 540 eV", "not_searched": ["No attack on the inhibitor was searched, since none of the usual sorts suits it and this precursor."], "whole_molecule": {"held_by": "no bond or hydrogen bond, going by distances", "shortest_distances_Å": {"its C to an inhibitor's H": 2.74}, "height_of_its_Co_above_the_undisturbed_layer's_highest_heavy_atom_Å": 2.3, "bader_charge_of_the_bound_molecule_e": -0.12, "binding_energy_eV": {"r²SCAN+rVV10": -0.41, "rev-vdW-DF2": -0.33, "optB88-vdW": -0.49, "spread": "0.16 eV (39%)"}, "vibrations": "estimated", "desorption": {"log10_rate_constant_per_second": {"r²SCAN+rVV10": ["at once", "at once", "at once"], "rev-vdW-DF2": ["at once", "at once", "at once"], "optB88-vdW": [12.2, "at once", "at once"]}}}, "notes_on_the_results": {"doubts": ["The whole precursor binds more strongly once it has entered between the inhibitors, which is listed as a reaction."]}}, "SiO₂": {"note": "These take the layer as given, though r²SCAN+rVV10 doesn't show it to stay at 350 °C.", "cell": "1.45 nm², with 149 atoms in the slab and its layer, 1×1 k-points and a cutoff of 540 eV", "not_searched": ["No attack on the inhibitor was searched, since none of the usual sorts suits it and this precursor."], "whole_molecule": {"held_by": "no bond or hydrogen bond, going by distances", "shortest_distances_Å": {"its O to the face's Si": 3.44}, "height_of_its_Co_above_the_undisturbed_layer's_highest_heavy_atom_Å": 0.5, "bader_charge_of_the_bound_molecule_e": -0.02, "binding_energy_eV": {"r²SCAN+rVV10": -0.47, "rev-vdW-DF2": -0.37, "optB88-vdW": -0.64, "HSE06-D3(BJ)": -0.48, "ωB97M-V": -0.53, "spread": "0.27 eV (57%)"}, "vibrations": "estimated", "desorption": {"log10_rate_constant_per_second": {"r²SCAN+rVV10": [12.4, "at once", "at once"], "rev-vdW-DF2": ["at once", "at once", "at once"], "optB88-vdW": [10.5, 12.5], "HSE06-D3(BJ)": [12.4, "at once", "at once"], "ωB97M-V": [12.7, "at once"]}}}, "fastest_reaction_by_r²SCAN+rVV10_at_250_C": {"equation": "Co(CO)₃(NO) → Co(CO)₂(NO)* + CO", "sort": "loss of its CO to the gas", "lengths_at_its_top_Å": {"Co–C, parting": 3.52, "Co–O, forming": 2.74}, "reaction_energy_with_the_by_product_in_the_gas_eV": {"r²SCAN+rVV10": 1.3, "rev-vdW-DF2": 1.38, "optB88-vdW": 1.05, "HSE06-D3(BJ)": 1.09, "ωB97M-V": 0.74, "spread": "0.64 eV (49%)"}, "desorption_barrier_of_the_by_product_eV": {"r²SCAN+rVV10": 0.12, "rev-vdW-DF2": 0.1, "optB88-vdW": 0.16, "HSE06-D3(BJ)": 0.13, "ωB97M-V": 0.14, "spread": "0.06 eV (50%)"}, "vibrations": "from the clean face and estimated", "log10_prefactor_per_second_at_250_C": 13.6}}}, "precursor_on_a_layer_with_one_molecule_missing": {"Ru(0001)": {"note": "These take the layer as given, though r²SCAN+rVV10 doesn't show it to stay at 150 or 250 or 350 °C.", "cell": "1.57 nm², with 142 atoms in the slab and its layer, 2×2 k-points and a cutoff of 540 eV", "not_searched": ["No further reaction was searched, since in the learned potential the precursor reacts freely with the face itself."], "whole_molecule": {"held_by": "bonding of its C to the face's Ru, bonding of its N to the face's Ru and bonding of its Co to the face's Ru", "shortest_distances_Å": {"its N to the face's Ru": 1.93, "its C to the face's Ru": 1.93}, "height_of_its_Co_above_the_undisturbed_layer's_highest_heavy_atom_Å": -2.5, "bader_charge_of_the_bound_molecule_e": -1.11, "binding_energy_eV": {"rev-vdW-DF2": -3.27, "optB88-vdW": -3.39}, "vibrations": "estimated", "desorption": {"log10_prefactor_per_second_at_250_C": 19.6, "log10_rate_constant_per_second": {"rev-vdW-DF2": [-19.7, -12.2, -7.1], "optB88-vdW": [-21.1, -13.3, -8.1]}}}, "fastest_reaction_by_r²SCAN+rVV10_at_250_C": {"equation": "Co(CO)₃(NO) → its products* (Co–C parted)", "doubts": ["Some of these results are doubtful; see the notes after them."], "sort": "the reaction of a pose as DFT relaxed it", "reaction_energy_eV": {"r²SCAN+rVV10": -4.03, "rev-vdW-DF2": -3.4, "optB88-vdW": -3.53, "spread": "0.63 eV (16%)"}, "vibrations": "estimated", "notes_on_the_results": {"doubts": ["No barrier was found on the path to its product, so its rate is an upper limit.", "That nothing hinders its way from the gas is the learned potential's finding alone."]}}, "other_reactions": [{"equation": "Co(CO)₃(NO) → Co(CO)₂(NO)* + CO*", "doubts": ["Some of these results are doubtful; see the notes after them."], "r²SCAN+rVV10": {"reaction_energy_eV": -4.33}, "notes_on_the_results": {"doubts": ["Its saddle wasn't followed down to the reactants and the products."]}}]}, "SiO₂": {"note": "These take the layer as given, though r²SCAN+rVV10 doesn't show it to stay at 350 °C.", "cell": "1.45 nm², with 137 atoms in the slab and its layer, 1×1 k-points and a cutoff of 540 eV", "not_searched": ["No attack on the inhibitor was searched, since none of the usual sorts suits it and this precursor."], "whole_molecule": {"held_by": "hydrogen bonding of its O to the face's H", "shortest_distances_Å": {"its O to the face's H": 2.28}, "height_of_its_Co_above_the_undisturbed_layer's_highest_heavy_atom_Å": -0.1, "bader_charge_of_the_bound_molecule_e": -0.01, "binding_energy_eV": {"r²SCAN+rVV10": -0.61, "rev-vdW-DF2": -0.45, "optB88-vdW": -0.73, "HSE06-D3(BJ)": -0.55, "ωB97M-V": -0.62, "spread": "0.28 eV (46%)"}, "vibrations": "estimated", "desorption": {"log10_prefactor_per_second_at_250_C": 16.8, "log10_rate_constant_per_second": {"r²SCAN+rVV10": [10.8, 12.0, 12.7], "rev-vdW-DF2": [12.7, "at once", "at once"], "optB88-vdW": [9.4, 10.8, 11.8], "HSE06-D3(BJ)": [11.5, 12.5, "at once"], "ωB97M-V": [10.7, 11.9, 12.6], "spread": [3.3, null, null]}}}}}, "comparison": {"about": "These are calculated steps on ideal slabs, and no forecast of whether or where a film grows, even where the methods agree. A rule that we built on such steps called 22 of 50 published cases of selective deposition rightly (44%), where always saying “no selectivity” gets 25. What follows comes from the same states as the rates above. The precursor's uptake is how often an empty site gains it for at least a second. Where the bound molecule stays that long, every collision is assumed to count, less any that a calculated saddle before that state turns back. Otherwise it's the collisions times the chance of its likeliest reaction that leaves its central atom there. It has a range where a product can fall back or carry that atom off, or where the whole molecule, if it ignored its neighbours, would fill most sites but leaves within a second, as the further step that uses that state up takes a second or no time. Where r²SCAN+rVV10 has a by-product leave within that second, its calculated exit is the further step, and gives no range. By our own criterion the inhibitor stays where a lone molecule takes the layer's form within 100 s at 100 Pa, and then can't return to the gas within a second. A form that loses an H to a metal, or an acidic one to a bare metallic nitride's N or a metal's adsorbed O (whose hop to the metal is assumed), stays instead unless it's over 0.2 eV uphill in free energy, with that H adsorbed or gone as H₂ at 0.1 Pa, and always where we lack the H's energy. The layer is then taken to be complete, unless heat removes one of its molecules, or takes one over the top of a scission on a metal (other than a β hydrogen's), within a second, which may only thin it, and the precursor then has no rate. Nor has it where a form that wouldn't last crosses such a top, or loses one of two fragments other than H, sooner than it returns to the gas. Otherwise, where no form stays the surface is taken to be clean, though a few molecules may still break there, and where only another form does, whose layer wasn't calculated, the precursor has no rate. A layer is full by our own cut-off on what a further molecule gains, and a missing molecule's site is as it was before the inhibitor came. Further bonds, cross-links and reactions of a molecule's leftover ligands are left out, and only a few sorts of loss were searched. A form that has given off a by-product is assumed not to return, though on a hydroxylated oxide it might, by taking a neighbouring OH's proton.", "the_inhibitor's_fate": {"Ru(0001)": {"note": "These leave out a possible way of decomposing, which wasn't searched.", "r²SCAN+rVV10": ["thins or decomposes", "thins or decomposes", "thins or decomposes"], "rev-vdW-DF2": ["thins or decomposes", "thins or decomposes", "thins or decomposes"], "optB88-vdW": ["thins or decomposes", "thins or decomposes", "thins or decomposes"]}, "SiO₂": {"r²SCAN+rVV10": ["stays", "stays", "is thinned by heat"], "rev-vdW-DF2": ["stays", "stays", "is thinned by heat"], "optB88-vdW": ["stays", "stays", "is thinned by heat"], "HSE06-D3(BJ)": ["stays", "stays", "is thinned by heat"], "ωB97M-V": ["stays", "stays", "is thinned by heat"]}}, "log10_of_the_precursor's_uptake_on_Ru(0001)_over_that_on_SiO₂": {"without the inhibitor": {"r²SCAN+rVV10": [14.7, 12.6, 11.0], "rev-vdW-DF2": [15.1, 12.9, 11.3], "optB88-vdW": [10.9, 9.5, 8.5], "spread": [3.4, 2.8]}}, "at_250_C": {"the inhibitor": "By r²SCAN+rVV10, on Ru(0001) the inhibitor thins or decomposes, and on SiO₂ it stays. On Ru(0001) heat breaks up a better-held molecule of the layer in very roughly 10^-11 s (C₅H₁₄NSi* → CH₂* + C₄H₁₂NSi*, -0.7 eV), though its fragments may rejoin. What that leaves can differ from the calculated gap. On Ru(0001) H₂ removes a better-held molecule of the layer in about 10^-3 s (C₅H₁₄NSi* + H₂ → SiMe₃(NMe₂) + H*, +0.6 eV), which may only thin it, as it's crowded. What that leaves can differ from the calculated gap. On SiO₂ the inhibitor's own barrier is rough, as its top is no saddle. On SiO₂ heat removes a better-held molecule of the layer in very roughly 10^1 s (C₃H₉OSi* + H* → C₃H₁₀OSi, +2.2 eV), but that uses up the acidic H, and so only thins it. What that leaves can differ from the calculated gap. On SiO₂ one more molecule would still lower the free energy, by about 0.5 eV. On SiO₂ our full layer is denser than most measured trimethylsilyl layers on silica, so a real one may block far less.", "without the inhibitor": "By r²SCAN+rVV10, on Ru(0001) the precursor binds by 4.2 eV and stays, and is assumed to be taken up at every collision, which is an upper limit, as any barrier on its way in is left out. On SiO₂ the precursor is taken up by reacting (Co(CO)₃(NO) → Co(CO)₂(NO)* + CO), at about 10^-8 s⁻¹. Its calculated uptake is at least tenfold faster on Ru(0001) by all 3 methods."}}}